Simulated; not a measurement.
{"formula": "CaCdSn2Se4", "space_group": "P2/m", "property": "point defect", "of": {"defect": "Li on Ca's site"}, "method": {"name": "r²SCAN+rVV10 supercell at one k-point, searched from several starting structures in PBEsol, corrected for its size, and set against HSE06's band edges", "program": "VASP 6.6.1, with our DFT code for the band edges and the permittivity, and pydefect 0.10.1 for the correction", "known_error": "Twenty-four acceptors' levels were 0.26 eV from measured ones on average, and mostly too deep; formation energies were 0.5 eV off for Schottky and Frenkel pairs, nearly all in halides, and a like calculation of neutral oxygen vacancies was 0.8 eV off; those tests had no host whose gap r²SCAN closes."}, "notes": ["Charges from +1 to −1 were calculated, in a supercell of 48 atoms whose images lie 11.0 Å apart. There, at one mean-value k-point, away from Γ, VASP relaxed nine defect structures with PBEsol, and then, with r²SCAN+rVV10, the best at each charge that the defect held. A relaxation stops, often at its first step in the second functional, once it is predicted to gain under 4 meV more in the first or 8 meV in the second, and that gain is counted. One that runs out of steps may have up to 50 meV left. The size correction (after Kumagai and Oba) uses a static permittivity of 91 to 124 by axis, from our DFT code's perturbation theory with r²SCAN. That functional gives this crystal next to no gap, so the permittivity is a rough one, from a coarse k-mesh that avoids the points of high symmetry, and with the response to a field in HSE06.", "The values leave out spin–orbit coupling."], "caution": "Some of these results are doubtful; see the notes after them.", "values": {"host_band_gap_eV": 0.27, "stable_charges": [0, -1], "transition_levels": [{"charges": "0/-1", "above_valence_band_eV": 0.0, "below_conduction_band_eV": 0.27, "kind": "shallow acceptor"}], "formation_energy_with_fermi_level_at_valence_band_top_eV": {"0": 0.03, "-1": 0.03}, "formation_energy_with_fermi_level_in_mid_gap_eV": -0.11, "growth_for_these_energies": {"favours_the_defect": "most", "chemical_potentials_from_elements_at_0_K_eV": {"Li": -2.07, "Ca": -4.3}, "in_equilibrium_with": ["the phases into which the crystal would decompose, in its place", "solid CaSe from the Materials Project", "solid CdSe from the Materials Project", "solid SnSe from the Materials Project", "solid Li₂CdSnSe₄"]}}, "structure": {"cell": {"a": 7.232, "b": 4.174, "c": 7.271, "beta": 109.65}, "sites": [["Ca", "1a", 0, 0, 0], ["Cd", "1e", 0.5, 0.5, 0], ["Sn", "1f", 0, 0.5, 0.5], ["Sn", "1g", 0.5, 0, 0.5], ["Se", "2m", 0.2599, 0, 0.764], ["Se", "2n", 0.2494, 0.5, 0.2411]], "relaxed_in": "r²SCAN+rVV10", "starting_structure": "a calculated one from the Alexandria database"}, "ground_state": {"method": "r²SCAN+rVV10", "program": "our DFT code", "energy_above_hull_meV_per_atom": 81, "magnetic_order": "none"}, "notes_on_the_results": {"notes": ["Aligned by the mean electrostatic potential, HSE06's valence-band top lies 0.16 eV below r²SCAN+rVV10's, and its conduction-band bottom 0.14 eV above r²SCAN+rVV10's, whose bands overlap by 0.03 eV with the supercell's settings. Since its bands meet or nearly do, r²SCAN+rVV10's edges needn't be the same states as HSE06's, so whatever rests on them is rough. Unless it is said below, a deep level stays put while those edges move, so its depth changes by that edge's shift.", "The level (0/−1) is shallow: no deeper state of its hole was found by a search that began in PBEsol, and a hydrogen-like model with a calculated band mass of 0.33 free-electron masses binds it by under 0.01 eV.", "At a charge of −1, it has 6 Se at 2.85 to 2.93 Å, where Ca had 6 Se at 2.93 Å.", "These energies put the crystal 81 meV per atom above its competing phases of other formulas, so it is taken as level with them, which narrows the chemical potentials' range or fixes them.", "With the Fermi level at the valence-band top, the formation energy is 0.87 eV at a charge of +1. By these runs that charge is never stable, and in a larger cell the defect may not keep it.", "With the Fermi level less than 0.24 eV below the conduction-band bottom its energy is below zero, so it would form until it had pushed the Fermi level back. No growth is in equilibrium with so unstable a crystal. Its own atoms' chemical potentials are on average 0.08 eV higher than those that are used, and one element's may be many times that, which would shift the formation energies, but not the levels.", "With so narrow a gap in r²SCAN the bands are far from parabolic, so the band mass is rough, and so is a shallow level's depth. Only the nearest neighbours are listed, so longer bonds may be left out.", "The remaining notes are on the crystal's structure and ground state.", "The ground state's bands, in r²SCAN+rVV10, touch or overlap only slightly, and that functional can close a real gap."]}, "run_times": {"this_property": ["Our DFT code, r²SCAN single point, 2 runs (8 atoms): 12 s (48 k-points) and 30 s (200 k-points) on 4 vCPUs (Intel Xeon).", "Our DFT code, r²SCAN single point with band energies, 2 runs (8 atoms, 120 k-points): 12 s (bands at 193 k-points) and 49 s (bands at 951 k-points) on 16 vCPUs.", "Our DFT code, r²SCAN single point with band energies, 2 runs (8 atoms): 22 s (120 k-points, bands at 10 k-points) and 24 s (96 k-points, bands at 4 k-points) on 4 vCPUs (Intel Xeon).", "Our DFT code, HSE06 single point with band energies, 2 runs (8 atoms, 80 k-points): 1.9 min (bands at 2 k-points) and 3.8 min (bands at 5 k-points) on 16 vCPUs.", "Our DFT code, r²SCAN DFPT permittivity and Born charges with their ground state (8 atoms, 48 k-points): 2.9 min on 16 vCPUs (Intel Xeon).", "Our DFT code, HSE06 DFPT permittivity and Born charges with their ground state (8 atoms, 48 k-points): 14 min on 32 vCPUs (Intel Xeon).", "Our DFT code, r²SCAN DFPT Γ-point phonons with their ground state (8 atoms, 48 k-points): 8.3 min on 16 vCPUs (Intel Xeon).", "pydefect, finite-size charge corrections, 8 runs: 2 to 3 s each on 4 vCPUs (AMD EPYC), summing to 21 s.", "Its runs, timed or not, include those on the perfect crystal, and any on an element, but not those behind its hull of competing phases."]}}